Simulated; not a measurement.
{"formula": "Ni2Pt3Zn", "space_group": "P4/mmm", "property": "optical response and colour of a metal", "method": {"name": "r²SCAN", "program": "dft", "known_error": "In our tests on 21 metals, its reflectance near 633 nm missed the measured one by 4 percentage points in the median, but by 19 to 28 in copper, TiN and AuAl₂, and in an earlier test by 38 in VN."}, "notes": ["The spectrum is that of independent particles, without local fields or spin–orbit coupling. The free electrons' damping isn't calculated, but taken as 0.1 eV. The transitions between bands are smeared by 0.1 eV, and their lifetimes, which would smooth peaks and dips, are left out.", "A reflectance is a flat surface's at normal incidence, and the colour is that of its mirror reflection in daylight. They and ε are means over polarisations. The film is free-standing and has that mean ε, and the sunlight is AM1.5G. The sphere is far smaller than the wavelength, and a value for a range is a mean over photon energy.", "These are the figures of the magnetic order that is given, and can change much with that order. The plasma energy and colour can be far off if the moments are false.", "The lowest plasmon is taken as the first energy at which ε₁ rises through zero with an ε₂ under 2, or under 5 if that zero is sharp.", "The remaining notes are on the crystal's structure and ground state.", "r²SCAN can give a metal moments that are too large, or that the real one lacks, and can choose the wrong order."], "caution": "The crystal's structure or ground state is in some doubt; see the notes after the results.", "structure": {"cell": {"a": 2.758, "c": 10.63}, "sites": [["Ni", "2g", 0, 0, 0.1636], ["Pt", "1c", 0.5, 0.5, 0], ["Pt", "2h", 0.5, 0.5, 0.328], ["Zn", "1b", 0, 0, 0.5]], "relaxed_in": "r²SCAN", "starting_structure": "a calculated one from the Alexandria database"}, "values": {"unscreened_plasma_energy_of_free_electrons_eV": 6.17, "least_unscreened_plasma_energy_over_polarisations_eV": 5.49, "polarisation_of_plasmon_and_onset": "across c", "lowest_plasmon_eV": null, "interband_onset_eV": null, "reflectance_percent": {"450 nm": 63, "550 nm": 63, "633 nm": 61, "650 nm": 63}, "permittivity_at_633_nm": {"ε1": -6.6, "ε2": 21}, "interband_ε2": {"0.5 eV": 88, "0.75 eV": 51, "1 eV": 35, "1.25 eV": 30, "1.5 eV": 26, "2 eV": 21, "3 eV": 12, "5 eV": 5.8}, "plasmonic_quality_−ε1/ε2_at_633_nm": 0.32, "colour_CIELAB": {"L*": 83, "a*": -1, "b*": 0, "C*": 1}, "sunlight_absorbed_by_an_opaque_piece_percent": 31, "daylight_through_a_10_nm_film_percent": 20, "width_of_hyperbolic_range_eV": 0.0, "absorption_of_a_small_sphere_in_water_um2_per_um3": {"400 to 700 nm": 14, "700 to 1350 nm": 4.0}, "mean_interband_ε2_from_800_to_2500_nm": 42}, "ground_state": {"method": "r²SCAN", "program": "dft", "energy_above_hull_meV_per_atom": 19, "magnetic_order": "ferromagnetic", "kind_of_order_is_decided_in_this_method": false}, "notes_on_the_results": {"notes": ["The free electrons' plasma energy is 6.17 eV (6.5 across c and 5.5 along c). The plasmon is given for light polarised across c, where the crystal conducts best. That polarisation's ε₁ first rises through zero at 5.90 eV, but with an ε₂ of 5.3 that is too damped to count as a plasmon. That polarisation has no plasmon up to 24 eV.", "For light polarised across c, the ε₂ of the transitions between bands is already over 1 at 0.3 eV, the lowest energy that is looked at, so no onset is given.", "At 633 nm, depending on the polarisation, it reflects 60% across c and 64% along c, a contrast of 4 points.", "The absorption of a small sphere of it in water has no strong, clear peak between 0.5 and 5 eV, but rises to 85 μm² per μm³ by 5 eV. The sphere's plasmon needs ε₁ near −3.5 and a small ε₂.", "From 6.08 eV to 6.73 eV, ε₁ is negative for one polarisation and positive for another, and that is the widest of several such stretches. But to count as hyperbolic it has to be larger in size than ε₂ in both, and no such range is 0.05 eV wide. Within that stretch it comes nearest at 6.53 eV, where ε is −0.42 + 5.4i across c and 0.44 + 5.3i along c.", "The remaining notes are on the crystal's structure and ground state.", "The magnetic order is undecided, since the lowest states are too close to rank with confidence."]}, "run_times": {"this_property": ["r²SCAN single point with independent-particle optics (6 atoms, 1,296 k-points, 324-point k-mesh for the optics, 106 bands, k·p interpolation between the k-points, spin-polarised): 2.5 min on 4 vCPUs (AMD EPYC)."]}}